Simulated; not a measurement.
{"formula": "BaPd4B", "space_group": "P6/mmm", "property": "relaxed structure and formation energy", "method": {"name": "r²SCAN", "program": "dft", "known_error": "On alloys and other crystals with few anions or none in our tests, it missed measured formation enthalpies by 0.05 eV per atom and volumes by 1.5% on average. Its competing phases and elements may have used any of our builds. Put on one zero, their energies agreed within 0.13 meV per atom in nine of ten, but about one magnetic run in fifty ended in another state."}, "notes": ["A learned potential took the relaxation's first steps, and DFT finished it. No distortion of lower symmetry was looked for, except any that an order of spins or orbitals brings, so the crystal may be unstable against one.", "The hull is built from a list of measured and predicted phases of these elements, in the same method. Most of those were relaxed by a learned potential and then loosely by DFT, which in a few left the potential's cell as it was.", "In our tests the cohesive energies of 22 transition metals missed by 0.4 eV per atom on average, and a compound carries its elements' errors in proportion.", "The states at the Fermi level are averaged over about 0.1 eV.", "A label such as Ba1 counts that element's sites, in the structure's order."], "structure": {"cell": {"a": 5.645, "c": 7.528}, "sites": [["Ba", "1a", 0, 0, 0], ["Ba", "1b", 0, 0, 0.5], ["Pd", "2c", "1/3", "2/3", 0], ["Pd", "6i", 0.5, 0, 0.3058], ["B", "2d", "1/3", "2/3", 0.5]], "relaxed_in": "r²SCAN", "before_relaxation": {"source": "a calculated one from the Open Quantum Materials Database", "space_group": "P6/mmm", "cell": {"a": 5.699, "c": 7.594}, "sites": [["Ba", "1a", 0, 0, 0], ["Ba", "1b", 0, 0, 0.5], ["Pd", "2c", "1/3", "2/3", 0], ["Pd", "6i", 0.5, 0, 0.3066], ["B", "2d", "1/3", "2/3", 0.5]]}}, "values": {"formation_energy_eV_per_atom": -0.512, "energy_above_hull_meV_per_atom": 12, "cohesive_energy_eV_per_atom": 4.62, "band_gap_eV": 0.0, "states_at_fermi_level_per_eV_per_atom": 0.26, "unenhanced_sommerfeld_coefficient_mJ_per_K2_per_mol_of_atoms": 0.6, "density_g_per_cm3": 9.17, "volume_Å3_per_atom": 17.31, "magnetic_order": "none", "dimensions_of_bonding": 3, "is_polar": false, "nearest_neighbours_Å": {"Pd–B": 2.19, "Pd–Pd": 2.82, "Ba–Pd": 3.18}, "neighbours": {"Ba1": "18 Pd (6 at 3.26 and 12 at 3.64 Å) and 2 Ba at 3.76 Å", "Ba2": "12 Pd at 3.18 Å, 6 B at 3.26 Å and 2 Ba at 3.76 Å", "Pd1": "9 Pd (6 at 2.82 and 3 at 3.26 Å) and 3 Ba at 3.26 Å", "Pd2": "2 B at 2.19 Å (96° apart), 7 Pd (6 at 2.82 and 1 at 2.92 Å) and 4 Ba (2 at 3.18 and 2 at 3.64 Å)", "B": "6 Pd at 2.19 Å and 3 Ba at 3.26 Å"}, "lowest_mixture_of_other_formulas": [{"formula": "Pd2B", "space_group": "Pnnm", "share_of_atoms": 0.5, "formation_energy_eV_per_atom": -0.277, "structure_is_from": "the Materials Project"}, {"formula": "BaPd2", "space_group": "Fd-3m", "share_of_atoms": 0.5, "formation_energy_eV_per_atom": -0.648, "structure_is_from": "the Materials Project"}], "energy_above_that_mixture_meV_per_atom": -49}, "notes_on_the_results": {"notes": ["The formation energy is relative to bcc Ba, fcc Pd (ferromagnetic in r²SCAN, unlike the real metal; the moments lower that metal by about 10 meV per Pd atom) and α-rhombohedral B.", "The crystal lies 12 meV per atom above another structure of this formula, one from the Materials Project in space group Pnma. That structure has a formation energy of −0.524 eV per atom and 17.4 Å³ per atom, and is listed with 24 atoms in its primitive cell. On its own mesh of k-points, that structure's gap is zero in r²SCAN. The Materials Project or the COD lists a sample in that space group.", "No lower state came from starting with parallel or opposed spins.", "Its electrons could fill whole bands, but these overlap the next by at least 0.82 eV."]}, "run_times": {"relaxation_and_ground_state": ["The learned potential PET-MAD, first guess at the structure, which DFT may not use (12 atoms): 12 s on 4 vCPUs (AMD EPYC).", "r²SCAN single point, 10 runs (12 atoms): from 7 s (240 k-points, light settings) to 16 s (245 k-points, spin-polarised, light settings) on 4 vCPUs (AMD EPYC), summing to 1.7 min.", "r²SCAN single point, 4 runs (24 atoms, spin-polarised, light settings): from 12 s (147 k-points) to 47 s (120 k-points) on 16 vCPUs, summing to 94 s.", "r²SCAN relaxation (12 atoms, 245 k-points, 7 steps): 9 s on 16 vCPUs (AMD EPYC).", "r²SCAN single point with band energies (12 atoms, 294 k-points, bands at 109 k-points): 10 s on 16 vCPUs (Intel Xeon).", "Together these used 38 vCPU-minutes."]}}